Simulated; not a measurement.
{"formula": "CaIr2GaAs", "space_group": "P4/nmm", "property": "optical response and colour of a metal", "method": {"name": "r²SCAN", "program": "dft", "known_error": "In our tests on 21 metals, its reflectance near 633 nm missed the measured one by 4 percentage points in the median, but by 19 to 28 in copper, TiN and AuAl₂, and in an earlier test by 38 in VN."}, "notes": ["The spectrum is that of independent particles, without local fields or spin–orbit coupling. The free electrons' damping isn't calculated, but taken as 0.1 eV. The transitions between bands are smeared by 0.1 eV, and their lifetimes, which would smooth peaks and dips, are left out.", "A reflectance is a flat surface's at normal incidence, and the colour is that of its mirror reflection in daylight. They and ε are means over polarisations. The film is free-standing and has that mean ε, and the sunlight is AM1.5G. The sphere is far smaller than the wavelength, and a value for a range is a mean over photon energy. The dip is the lowest clear local minimum from 390 to 750 nm, and its place is only rough.", "The lowest plasmon is taken as the first energy at which ε₁ rises through zero with an ε₂ under 2, or under 5 if that zero is sharp. The strongest peak of energy loss can lie far higher. Over 8 eV ε₁ often grazes zero, so the plasmon can be many eV wide, and another zero could have counted. Its energy hasn't been tested against measurement."], "values": {"unscreened_plasma_energy_of_free_electrons_eV": 4.39, "least_unscreened_plasma_energy_over_polarisations_eV": 4.2, "polarisation_of_plasmon_and_onset": "none, as they are those of the mean ε", "lowest_plasmon_eV": 18.31, "interband_onset_eV": null, "reflectance_percent": {"450 nm": 50, "550 nm": 46, "633 nm": 51, "650 nm": 52}, "permittivity_at_633_nm": {"ε1": 0.32, "ε2": 15}, "dip_in_reflectance": {"wavelength_nm": 550, "reflectance_percent": 46}, "interband_ε2": {"0.5 eV": 55, "0.75 eV": 43, "1 eV": 23, "1.25 eV": 19, "1.5 eV": 18, "2 eV": 14, "3 eV": 11, "5 eV": 6.2}, "colour_CIELAB": {"L*": 75, "a*": 3, "b*": -3, "C*": 4}, "sunlight_absorbed_by_an_opaque_piece_percent": 44, "daylight_through_a_10_nm_film_percent": 29, "width_of_hyperbolic_range_eV": 0.0, "absorption_of_a_small_sphere_in_water_um2_per_um3": {"400 to 700 nm": 18, "700 to 1350 nm": 6.5}, "mean_interband_ε2_from_800_to_2500_nm": 30}, "structure": {"origin_choice": 2, "cell": {"a": 4.084, "c": 10.655}, "sites": [["Ca", "2c", 0.25, 0.25, 0.2518], ["Ir", "2a", 0.75, 0.25, 0], ["Ir", "2c", 0.25, 0.25, 0.6401], ["Ga", "2b", 0.75, 0.25, 0.5], ["As", "2c", 0.25, 0.25, 0.8671]], "relaxed_in": "r²SCAN", "starting_structure": "a guess, made by putting other elements into another crystal's structure, and relaxing or resizing it with learned potentials"}, "ground_state": {"method": "r²SCAN", "program": "dft", "energy_above_hull_meV_per_atom": 10, "magnetic_order": "none"}, "notes_on_the_results": {"notes": ["The free electrons' plasma energy is 4.39 eV (4.5 across c and 4.2 along c). The mean ε₁ first rises through zero at 1.90 eV, but with an ε₂ of 15 that is too damped to count as a plasmon. The lowest zero that is sharp, or has little loss, is the plasmon at 18.31 eV.", "The mean ε₂ of the transitions between bands is already over 1 at 0.3 eV, the lowest energy that is looked at, so no onset is given. A clear window, in which it stays under 1 just above the plasmon, is looked for only where the plasmon lies under 5 eV.", "At 633 nm, by axis, ε is 3.3 + 17i across c and −5.7 + 11i along c. Depending on the polarisation, it reflects 48% across c and 57% along c, a contrast of 9 points.", "The absorption of a small sphere of it in water has no strong, clear peak between 0.5 and 5 eV, but rises to 63 μm² per μm³ by 5 eV. The sphere's plasmon needs ε₁ near −3.5 and a small ε₂.", "From 1.07 eV to 2.20 eV, ε₁ is negative for one polarisation and positive for another, and that is the widest of several such stretches. But to count as hyperbolic it has to be larger in size than ε₂ in both, and no such range is 0.05 eV wide. Within that stretch it comes nearest at 1.48 eV, where ε is 5.6 + 19i across c and −13 + 18i along c."]}, "run_times": {"this_property": ["r²SCAN single point with independent-particle optics (10 atoms, 324 k-points, 162-point k-mesh for the optics, 159 bands, k·p interpolation between the k-points): 2.1 min on 4 vCPUs (AMD EPYC)."]}}